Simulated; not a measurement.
{"formula": "Ac4NiAl3O12", "space_group": "I4/mmm", "property": "orbital make-up of the electronic states", "method": {"name": "r²SCAN+U (U = 2.4 eV on Ni), with Löwdin's projections of the states", "program": "our DFT code", "known_error": "In our tests on eleven compounds of Cr to Ni, VASP's U, which acts on other orbitals than our DFT code's, gave the d states 1 to 9 points more of the valence edge, in one made the lowest empty state another band's, and moved the d states' centre up by up to 0.4 eV and the anion's p down by up to 0.6 in the five where those were compared, while another choice of orbitals often changes a share by 10 to 60% of itself."}, "notes": ["Our DFT code projects the states on free atoms' orbitals, made orthogonal by Löwdin's method, and our own script averages over energy, so counts and shares are approximate.", "A shell's centre is the mean energy of the middle 80% of its filled states, over all its element's atoms, and its marks are the means around their 10% and 90% points. Its count includes its share of the bonds, so a formally empty shell has one too.", "What a shell has below the lowest energy that is counted, as in the 2s bands of N, O and F, is left out, so its count can be short.", "Energies are from the valence-band top, and states are counted down to −12 eV. A shell may have gaps between its marks, so its centre is a mean and needn't be a level. Weight in a distant band can pull a mark far out, and the centre too.", "The U lowers the filled states of the shell that it acts on and raises the empty ones, so these figures depend on its size.", "The shares of the highest filled and the lowest empty state are means over any states that are degenerate with them. Those within 0.3 eV can differ, since a flatter band nearby can outweigh that state.", "The rest of the states lies in shells that aren't named, such as most elements' outer s, or in no orbital, as between the atoms. Most metals' empty p shells aren't projected on, so their neighbours' counts and shares take in part of that weight.", "The d shell of Ac is wide enough to take in part of the neighbours' states, so its weight in the filled states can be too high.", "The f shell of Ac is empty in the free atom, so its count is mixed in from other states, and its weight in the filled states depends much on the projection.", "The values leave out spin–orbit coupling.", "The remaining notes are on the crystal's structure and ground state.", "In our tests on oxides, the gap in r²SCAN with a U missed measured ones by 0.5 eV on average, and was about as often too wide as too narrow.", "r²SCAN+U can choose the wrong magnetic order, or give one to a crystal that really has none.", "With a U, an order of the d orbitals can distort a crystal far more than it really does."], "caution": "The crystal's structure or ground state is in some doubt; see the notes after the results.", "structure": {"cell": {"a": 7.701, "c": 7.851}, "sites": [["Ni", "2a", 0, 0, 0], ["Al", "2b", 0, 0, 0.5], ["Al", "4c", 0, 0.5, 0], ["Ac", "8f", 0.25, 0.25, 0.25], ["O", "4d", 0, 0.5, 0.25], ["O", "4e", 0, 0, 0.2638], ["O", "8i", 0.2498, 0, 0], ["O", "8j", 0.2457, 0.5, 0]], "relaxed_in": "r²SCAN+U (U = 2.4 eV on Ni)", "starting_structure": "a calculated one from the Alexandria database"}, "values": {"filled_shells": {"Ni 3d": {"electrons_per_atom": 8.0, "centre_eV": -3.52, "lower_mark_eV": -5.3, "upper_mark_eV": -1.1}, "Al 3p": {"electrons_per_atom": 0.6, "centre_eV": -4.12, "lower_mark_eV": -5.7, "upper_mark_eV": -1.9}, "Ac 6d": {"electrons_per_atom": 1.0, "centre_eV": -2.84, "lower_mark_eV": -5.0, "upper_mark_eV": -1.2}, "Ac 5f": {"electrons_per_atom": 0.4, "centre_eV": -2.48, "lower_mark_eV": -5.6, "upper_mark_eV": -0.8}, "O 2p": {"electrons_per_atom": 4.9, "centre_eV": -2.37, "lower_mark_eV": -5.0, "upper_mark_eV": -0.7}}, "shares_within_0.3_eV_of_the_valence_band_top_percent": {"O 2p": 77, "Ni 3d": 17, "Al 3p": 1, "the rest": 4}, "shares_within_0.3_eV_of_the_conduction_band_bottom_percent": {"O 2p": 55, "Ni 3d": 37, "Al 3p": 2, "the rest": 5}, "shares_of_the_highest_filled_state_percent": {"O 2p": 80, "Ni 3d": 16, "Al 3p": 1, "Ac 6d": 1, "the rest": 3}, "shares_of_the_lowest_empty_state_percent": {"O 2p": 52, "Ni 3d": 40, "Al 3p": 2, "Ac 5f": 1, "the rest": 6}}, "ground_state": {"method": "r²SCAN+U", "program": "our DFT code", "energy_above_hull_meV_per_atom": 24, "magnetic_order": "antiferromagnetic", "kind_of_order_is_decided_in_this_method": false}, "notes_on_the_results": {"notes": ["The remaining notes are on the crystal's structure and ground state.", "The crystal's relaxation began in space group Im-3m with 20 atoms in the primitive cell, and didn't keep that symmetry.", "The magnetic order is undecided, since the lowest states are too close to rank with confidence.", "The electrons with a U may settle in several states, and this is the lowest that a search found in this cell."]}, "run_times": {"this_property": ["Our DFT code, r²SCAN+U single point with density of states (40 atoms, 4×4×4 k-mesh, 448-point k-mesh for the density of states, spin-polarised): 3.2 min on 16 vCPUs (Intel Xeon)."]}}